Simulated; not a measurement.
{"formula": "PbAs2O4", "space_group": "P2_1/c", "property": "Bader charges", "method": {"name": "r²SCAN, with Bader's analysis of the density", "program": "our DFT code", "known_error": "In our tests on over 100 crystals, our DFT code's and VASP's mean charges of an element differed by 0.01 e in the median, and by about 0.3 e at most, in perchlorates, where our DFT code's match a calculation with all the electrons."}, "notes": ["A Bader charge is not an oxidation state: in a salt it's usually smaller, and in an alloy it also counts how the atoms share the space.", "Our own script averages the atoms' charges, and gives any maximum of the density on a bond between two like atoms of a non-metal or metalloid to those atoms.", "The values leave out spin–orbit coupling.", "The remaining notes are on the crystal's structure and ground state.", "The gap in r²SCAN is typically 20 to 30% too narrow, by our tests.", "With spin–orbit coupling a gap in r²SCAN is usually too narrow, so it needn't be nearer the real one than the gap without."], "caution": "The crystal's structure or ground state is in some doubt; see the notes after the results.", "values": {"mean_charges_e": {"Pb": 1.41, "As": 1.77, "O": -1.24}, "mean_basin_volumes_Å3": {"Pb": 24.8, "As": 18.6, "O": 15.0}}, "structure": {"cell": {"a": 7.128, "b": 11.976, "c": 6.241, "beta": 113.54}, "sites": [["Pb", "4e", 0.0145, 0.1545, 0.0875], ["As", "4e", 0.293, 0.0843, 0.7062], ["As", "4e", 0.3765, 0.6419, 0.998], ["O", "4e", 0.1834, 0.7274, 0.8104], ["O", "4e", 0.1887, 0.1962, 0.5181], ["O", "4e", 0.2106, 0.5241, 0.9833], ["O", "4e", 0.4445, 0.5907, 0.762]], "relaxed_in": "r²SCAN", "starting_structure": "a measured one from the Crystallography Open Database"}, "ground_state": {"method": "r²SCAN", "program": "our DFT code", "energy_above_hull_meV_per_atom": 0, "magnetic_order": "none"}, "notes_on_the_results": {"notes": ["The remaining notes are on the crystal's structure and ground state.", "The ground state's band edges weren't searched for again with spin–orbit coupling, so its gap with that may be too wide."]}, "run_times": {"this_property": ["Our DFT code, r²SCAN single point with Bader charges (28 atoms, 90 k-points): 20 s on 16 vCPUs (AMD EPYC)."]}}